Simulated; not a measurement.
{"formula": "Ba5Bi3", "space_group": "P6_3/mcm", "property": "surface energy and band edges", "of": {"face": "(1 0 -1 0)", "terminations": ["Ba, with Ba at 0.70 Å and Bi at 1.21 Å beneath it as cut", "BaBi, with Ba at 2.25 Å beneath it as cut"]}, "method": {"name": "r²SCAN+rVV10 on a slab", "program": "dft", "known_error": "We haven't tested such a face's values against measurement."}, "notes": ["The slab was started in the crystal's magnetic order, and no other was tried at the face.", "The surface stress is rough: in our test on one face of a metal, it went from 0.8 to 1.9 N/m with the mesh and the thickness.", "The cut breaks 10.0 Ba–Ba (4.33 to 4.49 Å) and 10.0 Ba–Bi (3.50 to 3.71 Å) bonds per nm², for the two new faces together.", "The slab's two sides differ, so its energy and stress are their means, and any pair of numbers is in the order of the terminations.", "The slab's atoms weren't shaken in DFT, so any distortion that orders the orbitals at the face may have been missed. In our tests with a U on six faces whose ions have a choice of orbitals, shaking lowered two surface energies, by 12 and 23%.", "The slab is bare and stoichiometric. A learned potential (PET-OMat) chose its cut and starting positions, from which r²SCAN+rVV10 relaxed it, with its middle held. A reconstruction may have been missed.", "The remaining notes are on the crystal's structure and ground state.", "Without spin–orbit coupling, the gap in r²SCAN+rVV10 of a compound of Pb, Bi or Po can be far wider than the real one, as it is in PbTe and Bi₂Te₃.", "With spin–orbit coupling a gap in r²SCAN+rVV10 is usually too narrow, so it needn't be nearer the real one than the gap without.", "r²SCAN+rVV10 can choose the wrong magnetic order, or give one to a crystal that really has none."], "caution": "Some of these results are doubtful; see the notes after them.", "values": {"mean_surface_energy_J_per_m2": 0.59, "ionisation_energy_eV": null, "electron_affinity_eV": null, "mean_tensile_surface_stress_averaged_over_directions_N_per_m": 0.4, "outer_atoms_move_out_from_slab_middle_A": [{"Ba": -0.08}, {"Ba": 0.27, "Bi": -0.08}]}, "structure": {"cell": {"a": 10.195, "c": 7.842}, "sites": [["Ba", "4d", "1/3", "2/3", 0], ["Ba", "6g", 0.2544, 0, 0.25], ["Bi", "6g", 0.6092, 0, 0.25]], "relaxed_in": "r²SCAN+rVV10", "starting_structure": "a calculated one from the Materials Project", "slab": {"atoms": 48, "thickness_A": 26.5, "surface_cell": {"a": 7.84, "b": 10.19, "gamma": 90.0}}}, "ground_state": {"method": "r²SCAN+rVV10", "program": "dft", "energy_above_hull_meV_per_atom": 0, "magnetic_order": "ferromagnetic", "kind_of_order_is_decided_in_this_method": false}, "notes_on_the_results": {"notes": ["Once relaxed, the slab seems to have an electric field inside, which tilts its levels from one face to the other. So its levels are unreliable, and aren't given as values.", "The slab has no gap. That may be because its faces have states of their own or charge passes between them, but also because its d or f electrons have filled other orbitals than in the crystal, so all its values are doubtful.", "The values leave out spin–orbit coupling, which takes the crystal's gap from 0.16 to 0.00 eV, and can move both band edges. If it inverts the bands, the real face may have states that cross the gap.", "The remaining notes are on the crystal's structure and ground state.", "The magnetic order is undecided, since a rougher run with opposed spins, which are slight within the atomic spheres, ended near or below parallel spins and wasn't followed up."]}, "run_times": {"this_property": ["The learned potential PET-OMat, first guess at the structure, which DFT may not use (16 atoms): 7 s on 4 vCPUs (Intel Xeon).", "The learned potential PET-OMat, screening and relaxations of candidate slabs, 3 runs (at most 96 atoms): from 52 s (1 face) to 5.8 min (12 faces) on 16 vCPUs, summing to 8.1 min.", "r²SCAN+rVV10 single point, 24 runs (spin-polarised): from 12 s (16 atoms, 45 k-points) to 5.7 min (96 atoms, 6 k-points, cell with vacuum) on 16 vCPUs (AMD EPYC), summing to 55 min.", "r²SCAN+rVV10 single point, 2 runs (24 k-points, spin-polarised, cell with vacuum): 3.9 min (64 atoms) and 19 min (96 atoms) on 32 vCPUs.", "r²SCAN+rVV10 relaxation in a fixed cell, 14 runs (spin-polarised, cell with vacuum): from 42 s (32 atoms, 9 k-points, 5 steps) to 9.3 min (64 atoms, 6 k-points, 7 steps) on 16 vCPUs, summing to 45 min.", "HSE06 single point with band energies, 3 runs (16 atoms, 12 k-points, spin-polarised): from 62 s to 65 s (both of those: bands at 3 k-points) on 16 vCPUs (AMD EPYC), summing to 3.2 min.", "r²SCAN+rVV10 single point with band energies (16 atoms, 12 k-points, bands at 1 k-point, spin-polarised): 16 s on 4 vCPUs (AMD EPYC).", "r²SCAN+rVV10 single point with band energies (16 atoms, 36 k-points, bands at 1 k-point, spin-polarised): 15 s on 16 vCPUs (AMD EPYC).", "HSE06 single point, 3 runs (32 atoms, 4 k-points, spin-polarised, cell with vacuum): 36 to 40 min each on 32 vCPUs (AMD EPYC), summing to 1.9 h.", "HSE06 single point, unfinished (32 atoms, 6 k-points, spin-polarised, cell with vacuum): 5.0 h on 16 vCPUs (AMD EPYC).", "Together these used 184 vCPU-hours.", "These runs were for 6 cuts of its faces together."]}}